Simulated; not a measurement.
{"series": "dissociative adsorption, as the site changes (reaction: GaCl₃(g) → GaCl₂* + Cl*; crystal: GaAs; face: (001)-β2(2×4); cover of the other sites: none)", "what_changes": "the site", "about": "These values are gathered from the members' own records, and the series may have further members that aren't given here. A pair of members is compared in the methods that have both. The methods disagree on it if two put it in opposite orders, each by more than any stated margin, and it's otherwise too close to tell if one is within that margin. Signs are counted likewise. A percentage is null where the mean size is within the margin. Agreement between methods doesn't show that they're right.", "quantities": [{"quantity": "the adsorption energy, in eV", "methods_and_checks": ["Plane-wave PAW DFT on slabs in the DFT code, with no zero-point terms. A learned potential proposed the structures, r²SCAN+rVV10 converged them, and any other method is a single point on those. This sort of step missed our check against measurements. Against 3 measured activation energies of hydrides' and HCl's sticking on Si(001) and Ge(001), with zero-point terms added and the lowest of our mechanisms for each, r²SCAN+rVV10 was off by 0.33 eV on average (98% of their mean size), and too low in each. On the same structures the error was 0.26 eV (77%) in HSE06-D3(BJ), 0.21 eV (62%) in rev-vdW-DF2, 0.19 eV (57%) in RPBE. An apparent activation energy of sticking is only a rough measure of the saddle's energy from the gas. RPBE has no dispersion term, so can put a state that dispersion binds, as it does a large adsorbed molecule, far too high. The methods' agreement is therefore also counted without it."], "members": [{"member": "at a threefold atom at the trench's edge and the dimer atom that it bears (bare Ga and bare As)", "note": "Its own record lists a doubt. In its lowest product a fragment is also bonded to a further atom of the surface, and other members may have missed such a form. Its reaction energy is for the product in which GaCl₂ goes to the As atom and Cl to the Ga atom, and its other values are for a path on which GaCl₂ goes to the Ga atom and Cl to the As atom.", "r²SCAN+rVV10": -1.65, "HSE06-D3(BJ)": -1.86, "rev-vdW-DF2": -1.41, "RPBE": -0.69, "ωB97M-V": -1.68}, {"member": "at the two atoms of one dimer (bare As and bare As)", "r²SCAN+rVV10": -1.65, "HSE06-D3(BJ)": -1.85, "rev-vdW-DF2": -1.41, "RPBE": -0.67, "ωB97M-V": -1.68}], "agreement": {"margin": 0.03, "all methods but RPBE": {"on_each_member's_sign": {"agree": 2, "disagree": 0}, "on_each_pair's_order": {"agree": 0, "disagree": 0, "too_close_to_tell": 1}}, "all methods": {"on_each_member's_sign": {"agree": 2, "disagree": 0}, "on_each_pair's_order": {"agree": 0, "disagree": 0, "too_close_to_tell": 1}}, "HSE06-D3(BJ) against r²SCAN+rVV10": {"on_each_member's_sign": {"agree": 2, "disagree": 0}, "on_each_pair's_order": {"agree": 0, "disagree": 0, "too_close_to_tell": 1}, "mean_difference": -0.205, "mean_absolute_difference_as_percent_of_the_mean_size": 12.4, "mean_absolute_difference_in_changes_between_members_as_percent_of_their_mean_size": null}, "rev-vdW-DF2 against r²SCAN+rVV10": {"on_each_member's_sign": {"agree": 2, "disagree": 0}, "on_each_pair's_order": {"agree": 0, "disagree": 0, "too_close_to_tell": 1}, "mean_difference": 0.24, "mean_absolute_difference_as_percent_of_the_mean_size": 14.5, "mean_absolute_difference_in_changes_between_members_as_percent_of_their_mean_size": null}, "ωB97M-V against r²SCAN+rVV10": {"on_each_member's_sign": {"agree": 2, "disagree": 0}, "on_each_pair's_order": {"agree": 0, "disagree": 0, "too_close_to_tell": 1}, "mean_difference": -0.03, "mean_absolute_difference_as_percent_of_the_mean_size": 1.8, "mean_absolute_difference_in_changes_between_members_as_percent_of_their_mean_size": null}, "RPBE against r²SCAN+rVV10": {"on_each_member's_sign": {"agree": 2, "disagree": 0}, "on_each_pair's_order": {"agree": 0, "disagree": 0, "too_close_to_tell": 1}, "mean_difference": 0.97, "mean_absolute_difference_as_percent_of_the_mean_size": 58.8, "mean_absolute_difference_in_changes_between_members_as_percent_of_their_mean_size": null}}}, {"quantity": "the reaction energy, in eV", "methods_and_checks": ["Plane-wave PAW DFT on slabs in the DFT code, with no zero-point terms. A learned potential proposed the structures, r²SCAN+rVV10 converged them, and any other method is a single point on those. This sort of step missed our check against measurements. Against 3 measured activation energies of hydrides' and HCl's sticking on Si(001) and Ge(001), with zero-point terms added and the lowest of our mechanisms for each, r²SCAN+rVV10 was off by 0.33 eV on average (98% of their mean size), and too low in each. On the same structures the error was 0.26 eV (77%) in HSE06-D3(BJ), 0.21 eV (62%) in rev-vdW-DF2, 0.19 eV (57%) in RPBE. An apparent activation energy of sticking is only a rough measure of the saddle's energy from the gas. RPBE has no dispersion term, so can put a state that dispersion binds, as it does a large adsorbed molecule, far too high. The methods' agreement is therefore also counted without it."], "members": [{"member": "at a threefold atom at the trench's edge and the dimer atom that it bears (bare Ga and bare As)", "note": "Its own record lists a doubt. In its lowest product a fragment is also bonded to a further atom of the surface, and other members may have missed such a form. Its reaction energy is for the product in which GaCl₂ goes to the As atom and Cl to the Ga atom, and its other values are for a path on which GaCl₂ goes to the Ga atom and Cl to the As atom.", "r²SCAN+rVV10": -1.47, "HSE06-D3(BJ)": -1.73, "rev-vdW-DF2": -1.24, "RPBE": -0.39, "ωB97M-V": -1.45}, {"member": "at the two atoms of one dimer (bare As and bare As)", "r²SCAN+rVV10": -0.82, "HSE06-D3(BJ)": -1.07, "rev-vdW-DF2": -0.7, "RPBE": 0.24, "ωB97M-V": -0.87}], "agreement": {"margin": 0.03, "all methods but RPBE": {"on_each_member's_sign": {"agree": 2, "disagree": 0}, "on_each_pair's_order": {"agree": 1, "disagree": 0}}, "all methods": {"on_each_member's_sign": {"agree": 1, "disagree": 1}, "on_each_pair's_order": {"agree": 1, "disagree": 0}}, "HSE06-D3(BJ) against r²SCAN+rVV10": {"on_each_member's_sign": {"agree": 2, "disagree": 0}, "on_each_pair's_order": {"agree": 1, "disagree": 0}, "mean_difference": -0.255, "mean_absolute_difference_as_percent_of_the_mean_size": 22.3, "mean_absolute_difference_in_changes_between_members_as_percent_of_their_mean_size": 1.5}, "rev-vdW-DF2 against r²SCAN+rVV10": {"on_each_member's_sign": {"agree": 2, "disagree": 0}, "on_each_pair's_order": {"agree": 1, "disagree": 0}, "mean_difference": 0.175, "mean_absolute_difference_as_percent_of_the_mean_size": 15.3, "mean_absolute_difference_in_changes_between_members_as_percent_of_their_mean_size": 16.9}, "ωB97M-V against r²SCAN+rVV10": {"on_each_member's_sign": {"agree": 2, "disagree": 0}, "on_each_pair's_order": {"agree": 1, "disagree": 0}, "mean_difference": -0.015, "mean_absolute_difference_as_percent_of_the_mean_size": 3.1, "mean_absolute_difference_in_changes_between_members_as_percent_of_their_mean_size": 10.8}, "RPBE against r²SCAN+rVV10": {"on_each_member's_sign": {"agree": 1, "disagree": 1}, "on_each_pair's_order": {"agree": 1, "disagree": 0}, "mean_difference": 1.07, "mean_absolute_difference_as_percent_of_the_mean_size": 93.4, "mean_absolute_difference_in_changes_between_members_as_percent_of_their_mean_size": 3.1}}}]}